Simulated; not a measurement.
{"formula": "MgGaF5", "space_group": "C222_1", "property": "effective masses", "method": {"name": "r²SCAN without spin–orbit coupling or phonons, as the bare bands' conductivity masses, averaged over each edge's carriers at 300 K", "program": "The DFT code and BoltzTraP2 26.3.1", "known_error": "We have no test on bands as narrow as its holes', whose masses depend strongly on the functional, and whose real carriers often hop as small polarons, while in our tests the electrons' masses of 12 semiconductors were 8% off HSE06's."}, "notes": ["A carrier's mass is the harmonic mean over directions.", "The distance to the next band is the least at one k-point, among the states within 0.1 eV of the edge.", "Coordinates of k are in the reciprocal axes of the conventional cell.", "The remaining notes are on the crystal's structure and ground state.", "The gap of a halide in r²SCAN is typically 25 to 35% too narrow, by our tests."], "structure": {"cell": {"a": 4.744, "b": 14.141, "c": 4.575}, "sites": [["Mg", "4b", 0, 0.1887, 0.25], ["Ga", "4b", 0, 0.4083, 0.25], ["F", "4a", 0.6626, 0, 0], ["F", "8c", 0.1716, 0.3026, 0.0338], ["F", "8c", 0.1953, 0.1018, 0.9973]], "relaxed_in": "r²SCAN", "starting_structure": "a calculated one, made by putting other elements into a structure from the Materials Project or the Crystallography Open Database and relaxing it with the learned potential PET-OMat"}, "values": {"electron_mass_mₑ": 0.57, "electron_masses_by_direction_mₑ": {"along c": 0.56, "along b": 0.56, "along a": 0.6}, "electron_density_of_states_mass_mₑ": 0.57, "effective_density_of_conduction_states_at_300_K_per_cm3": 1.1e+19, "conduction_bottom_at": "Γ", "distance_to_the_next_conduction_band_eV": 2.78, "hole_mass_mₑ": 14, "hole_masses_by_direction_mₑ": {"along c": 8.0, "along a": 16, "along b": 42}, "hole_density_of_states_mass_mₑ": 18, "effective_density_of_valence_states_at_300_K_per_cm3": 1.8e+21, "valence_top_at": "near k = (0.33, 1, 0)", "distance_to_the_next_valence_band_eV": 0.0}, "ground_state": {"method": "r²SCAN", "program": "dft", "energy_above_hull_meV_per_atom": 17, "magnetic_order": "none"}, "run_times": {"this_property": ["r²SCAN single point with band energies, 2 runs (14 atoms, 75 k-points): 20 s (bands at 68 k-points) and 22 s (bands at 96 k-points) on 4 vCPUs (AMD EPYC).", "r²SCAN single point with band energies, 3 runs (14 atoms, 75 k-points): from 16 s (bands at 255 k-points) to 19 s (bands at 320 k-points) on 16 vCPUs (AMD EPYC), summing to 52 s.", "BoltzTraP2, band interpolation and Boltzmann transport (14 atoms, 9 bands, 379 irreducible k-points): 6 s on 4 vCPUs (AMD EPYC).", "Together these used 17 vCPU-minutes."]}}